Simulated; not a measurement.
{"formula": "Ag2HgSnSe4", "space_group": "Pmn2_1", "property": "point defect", "of": {"defect": "N on Se's site", "site": ["Se", "2a", 0, 0.3489, 0.8529]}, "method": {"name": "r²SCAN+rVV10 supercell at one k-point, searched from several starting structures in PBEsol, corrected for its size, and set against HSE06's band edges", "program": "VASP 6.6.1, with our DFT code for the band edges and the permittivity, and pydefect 0.10.1 for the correction", "known_error": "Twenty-four acceptors' levels were 0.26 eV from measured ones on average, and mostly too deep; formation energies were 0.5 eV off for Schottky and Frenkel pairs, nearly all in halides, and a like calculation of neutral oxygen vacancies was 0.8 eV off; those tests had no host whose gap r²SCAN closes."}, "notes": ["Only the nearest neighbours are listed, so longer bonds may be left out. An element's sites are numbered in the order in which the structure lists them.", "The remaining notes are on the crystal's structure and ground state.", "r²SCAN+rVV10 puts Cu's and Ag's filled d levels too high, so such a compound's gap is typically 0.6 to 1.1 eV too narrow, and can close."], "caution": "Some of these results are doubtful; see the notes after them.", "values": {"stable_charges": null, "transition_levels": null, "formation_energy_with_fermi_level_at_valence_band_top_eV": null, "formation_energy_with_fermi_level_in_mid_gap_eV": null}, "structure": {"cell": {"a": 8.386, "b": 7.45, "c": 7.073}, "sites": [["Ag", "4b", 0.2438, 0.1794, 0], ["Hg", "2a", 0, 0.3518, 0.4695], ["Sn", "2a", 0, 0.6678, 0.9791], ["Se", "2a", 0, 0.3489, 0.8529], ["Se", "2a", 0, 0.6828, 0.3408], ["Se", "4b", 0.2554, 0.1562, 0.3665]], "relaxed_in": "r²SCAN+rVV10", "starting_structure": "a measured one from the Crystallography Open Database"}, "ground_state": {"method": "r²SCAN+rVV10", "program": "our DFT code", "energy_above_hull_meV_per_atom": 14, "magnetic_order": "none"}, "notes_on_the_results": {"notes": ["Charges from +1 to −1 were calculated, in a supercell of 48 atoms whose images lie 10.3 Å apart. There, at one mean-value k-point, away from Γ, VASP relaxed 62 defect structures with PBEsol, and then, with r²SCAN+rVV10, the best at each charge that the defect held. A relaxation stops, often at its first step in the second functional, once it is predicted to gain under 4 meV more in the first or 8 meV in the second, and that gain is counted. One that runs out of steps may have up to 50 meV left. The size correction (after Kumagai and Oba) uses a static permittivity taken as 12.4 to 16.6 by axis. In our DFT code's perturbation theory with r²SCAN a polar vibration is too near zero in frequency to fix the permittivity, and that vibration is taken as real and very soft. That functional gives this crystal next to no gap, so the permittivity is a rough one, from a coarse k-mesh that avoids the points of high symmetry. Each of three sites of Se had its own search through the charges. The numbers here are for the site Se1, on which the defect costs least in PBEsol at a charge of −1.", "The band edges are HSE06's, by our DFT code, 0.4 eV apart. Aligned by the mean electrostatic potential, HSE06's valence-band top lies 0.30 eV below r²SCAN+rVV10's, and its conduction-band bottom 0.10 eV above r²SCAN+rVV10's, whose gap is 0.03 eV with the supercell's settings. Since its bands meet or nearly do, r²SCAN+rVV10's edges needn't be the same states as HSE06's, so whatever rests on them is rough. Spin–orbit coupling is left out, and may narrow that gap by up to a few tenths of an eV. Unless it is said below, a deep level stays put while those edges move, so its depth changes by that edge's shift.", "The defect's levels aren't settled, since at a charge of +1 the whole cell rearranged. Started from the same rearrangement, the perfect supercell gains nothing that matters in PBEsol, so the rearrangement is the defect's own, and reaches too far for this cell.", "The study goes on without counting those runs of the defect, so none of the numbers below is settled. That leaves no calculated state at a charge of +1, though one there may be stable. It may lie far lower, so any formation energy below may be far too high, and any charge beyond those that were calculated is a guess. As the Fermi level rises through the gap, the defect's charge goes from 0 to −1. (0/−1) isn't settled: at a charge of 0, the search for a trapped hole found only one that has at most a quarter of its orbital on any one atom, and whose depth this method can't give. It isn't known whether the defect can turn positive.", "At a charge of −1, it has 1 Sn at 2.01 Å, 1 Hg at 2.19 Å and 2 Ag at 2.21 Å, where Se had 1 Sn at 2.54 Å, 2 Ag at 2.62 Å and 1 Hg at 2.71 Å, and lies 0.3 Å off the site.", "Formation energy, not settled: 3.74 eV with the Fermi level in mid-gap (3.80 eV or less at the valence-band top and 3.52 eV at the conduction-band bottom), under the conditions of growth that favour the defect most, with chemical potentials, counted from the elements at 0 K, of −1.03 eV for N and −0.19 eV for Se, in equilibrium with N₂ gas at 1000 K and 1 bar, solid SnSe₂ from the Materials Project, solid Ag₈SnSe₆ from the Materials Project and solid AgSnSe₂ from the Materials Project. These energies put the crystal 14 meV per atom above its competing phases of other formulas, which is within the functional's error, so it is taken as level with them, which narrows the chemical potentials' range or fixes them.", "At a charge of +1 at least one starting structure didn't settle, or rearranged the whole cell, and is left out.", "The levels on the other sites are only for information, and are from r²SCAN+rVV10's energies, counted from HSE06's valence-band top. On Se2 it costs 0.05 eV less in mid-gap, and has (0/−1) at 0.28 eV, though that isn't settled. On Se3 it costs 0.08 eV more in mid-gap, and has (0/−1) not settled. On Se2 the levels aren't settled, since at a charge of +1 the whole cell rearranged. Started from the same rearrangement, the perfect supercell gains nothing that matters in PBEsol, so the rearrangement is the defect's own, and reaches too far for this cell. So a lower state on another site may have been missed.", "These further numbers aren't settled. A state at a charge of 0 isn't counted, since a carrier might trap itself more deeply. A state at a charge of +1 isn't counted, since the whole cell rearranged. If they are counted, then by r²SCAN+rVV10's own states, at +1, 0 and −1, (0/−1) lies 0.20 eV below the conduction-band bottom, and the uncounted state at a charge of +1 misses being stable by 0.54 eV. The formation energy in mid-gap is then 3.73 eV, under the conditions of growth that favour the defect most. At a charge of 0 the search for a trapped hole found one that is bound by 0.17 eV, but only 21% of it lies on its leading atom. The distortion that traps the hole costs 0.23 eV, so that its light would peak at 0.03 eV."]}, "run_times": {"this_property": ["Our DFT code, r²SCAN single point, 2 runs (16 atoms): 23 s (24 k-points) and 72 s (200 k-points) on 4 vCPUs (Intel Xeon).", "Our DFT code, r²SCAN single point with band energies (16 atoms, 120 k-points, bands at 127 k-points): 4 s on one H100 GPU.", "Our DFT code, r²SCAN single point with band energies, 2 runs (16 atoms, 120 k-points): 14 s (bands at 20 k-points) and 31 s (bands at 18 k-points) on 16 vCPUs.", "Our DFT code, r²SCAN single point with band energies (16 atoms, 54 k-points, bands at 4 k-points): 40 s on 4 vCPUs (Intel Xeon).", "Our DFT code, HSE06 single point with band energies, 2 runs (16 atoms, 36 k-points): 3.4 min (bands at 4 k-points) and 12 min (bands at 3 k-points) on 16 vCPUs (AMD EPYC).", "Our DFT code, HSE06 single point (16 atoms, 36 k-points): 9.7 min on 16 vCPUs (Intel Xeon).", "Our DFT code, r²SCAN DFPT permittivity and Born charges with their ground state (16 atoms, 3×3×3 k-mesh): 6.3 min on 16 vCPUs (AMD EPYC).", "Our DFT code, r²SCAN DFPT Γ-point phonons with their ground state (16 atoms, 3×3×3 k-mesh): 76 min on 16 vCPUs (AMD EPYC).", "pydefect, finite-size charge corrections, 62 runs: 2 to 3 s each on 4 vCPUs (AMD EPYC), summing to 2.1 min.", "Its runs, timed or not, include those on the perfect crystal, and any on an element, but not those behind its hull of competing phases."]}}